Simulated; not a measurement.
{"what": "Modifying a surface, as before an etch: NH₂ replaced by F, on a rearranged form of amorphous Si₃N₄ with NH₂ and NH", "coverage": "3 exchanges in the cell, which is 2.6 per nm²", "series": "The coverage changes, through 1, 2 and 3 in the cell.", "method": "Plane-wave PAW DFT in our DFT code, with a smooth cutoff centred on 570 eV, a Γ-centred 2×2 mesh, a dipole correction, and Gaussian smearing of 0.02 eV, extrapolated to zero. Slabs and gases were relaxed in r²SCAN+rVV10. RPBE, rev-vdW-DF2 and HSE06 are single points on the r²SCAN+rVV10 structures and lattice, and of those only rev-vdW-DF2 has dispersion. The cell keeps the untreated lattice, so a modified layer can be strained. Energies have no zero-point, thermal or spin–orbit terms, and none is a barrier. Each slab's energy had a search for lower electronic states, spin-polarised ones included (a lighter one in HSE06). Each gas is the lowest of a few shapes, in each functional's own lowest spin, which needn't be the measured ground state.", "starting_surface": "H₂₈N₄₆Si₃₁, over 116.4 Å². The slab was cut from a glass that learned NEP potentials quenched from the melt, and that r²SCAN+rVV10 relaxed to zero stress. Its lower part is held, and the cut bonds there are capped with H. The learned PET-MAD-S 1.6 annealed both the glass and the slab's top, and r²SCAN+rVV10 then chose among several forms. This is one patch of 1.2 nm² of one glass, whose sites differ from each other and from other patches'. Its top has tetrahedra that share an edge, which may be unusually reactive. All that, and any count in its name, describes the surface as it was first made. A further search with nothing added, on learned potentials and then in DFT, found a rearranged form, which is the start here. Its energy against the first, in eV a cell, is -2.94 in r²SCAN+rVV10, -3.68 in RPBE and -2.88 in rev-vdW-DF2. Back bonds broken: 8 Si–N. New ones: 6 Si–N. It has 4 more NH and 2 fewer NH₂. Pairs of tetrahedra that share an edge, which may be unusually reactive: 7, against 5 at first. Atoms other than H, N, O, S and halogens that lie over 1.2 Å from the first places that they best match: 5 Si (up to 2.5 Å; 2 lifted, by up to 2.4). Its top, from which heights count, lies 0.6 Å above the first form's. A real surface needn't have this form.", "search": "Basin hopping with short anneals, on the learned potentials PET-MAD-XS and PET-MAD-S (1.6), which have no spin, tried 4,695 structures, with the added atoms on the surface, in its bonds and beneath it. The lowest from a search that began on the surface as it was first made was a start and a candidate too. The lowest structures at a neighbouring coverage (after a further search) and with other added elements were also tried here, first on a learned potential. The surface's own atoms could move, but none was added or lost beyond the exchange, which fixes only the net composition. A structure didn't count if a molecule had come off (but for a hydride that hydrogen bonds hold), if two like added atoms had bonded, if one lay among the held atoms, or if it stood over 6 Å above the starting top. DFT calculated 9 of them and relaxed 2, with PET-MAD-S choosing the optimiser's steps. The lowest in this cell needn't be the real surface's form, nor one that it can reach.", "known_errors": "This surface's values haven't been checked against measurements. On elemental metals, r²SCAN+rVV10 overbound 14 measured adatoms by a mean 12% of their bonds (0.41 eV), and RPBE erred by 5%. Against nine measured enthalpies of reactions among main-group gases, the bare electronic energies were off by a mean 2% (0.16 eV) in r²SCAN+rVV10, 8% in RPBE, 5% in rev-vdW-DF2 and 2% in HSE06. Against four of tungsten's fluorides, which also lack spin–orbit coupling, r²SCAN+rVV10 overbound by a mean 7% (0.9 eV). Removal energies haven't been checked against measurements, and aren't etch rates. They can jump by several eV between coverages, with how well the hole heals. Of about 1,600 whose remaining atoms another calculation also reached, a fifth were over 10% lower with the rest in its lowest known form. RPBE's removal energies can be far below the others'. In one test each on Si, TiN and HfO₂, relaxing the slabs in RPBE at its own volume raised them by 1, 5 and 19% (up to 0.65 eV), which closed under a fifth of that difference. A second search, twice as hard and from another seed, ended over 0.05 eV a cell above or below the first in 3 of 78 plain overlayers, and in 33 of 76 rebuilt layers. Those 33 differed by a median 3% of the mean reaction energy (0.04 eV), and four by over 10%. On the same structures and one k-point, VASP differed from our DFT code by a mean 0.7% in both 173 reaction energies (0.01 eV) and 100 removal energies (0.03 eV).", "lowest_structure_in_r²SCAN+rVV10": "The added atoms lie on the surface, and break none of its back bonds.", "reaction_energies_eV (negative is downhill)": [{"reaction": "NH₂(surface) + HF(g) → F(surface) + NH₃(g)", "mean_from_the_starting_surface": {"r²SCAN+rVV10": -0.92, "RPBE": -1.0, "rev-vdW-DF2": -0.85, "HSE06": -0.94}, "methods_on_its_sign": "they agree", "mean_from_2_to_3_in_the_cell": {"r²SCAN+rVV10": -0.81, "RPBE": -0.83, "rev-vdW-DF2": -0.74, "HSE06": -0.8}}, {"reaction": "NH₂(surface) + 1/2 F₂(g) → F(surface) + 1/2 N₂(g) + H₂(g)", "mean_from_the_starting_surface": {"r²SCAN+rVV10": -2.74, "RPBE": -2.9, "rev-vdW-DF2": -2.72, "HSE06": -2.74}, "methods_on_its_sign": "they agree"}], "the_modified_layer": {"about": "All in r²SCAN+rVV10, as means over each group. For the surface's own atoms, two numbers are the values before and after the modification. Bonds are judged by distance. A back bond joins two of the starting surface's atoms, other than H and terminal groups, and counts as broken once it's 25% longer or another atom has gone into it. ICOHP (more negative for a stronger covalent bond, and not a bond energy) and the bond order ICOBI come from our DFT code's own, still provisional projection, and compare only between bonds of the same elements. Bader's charges are left out where their basins are in doubt. Löwdin's depend on the projection, and show only trends.", "added_atoms": [{"atoms": "3 F, bonded to 1 Si", "height_over_those_Å": 1.09, "Bader_charge_e": -0.88, "Löwdin_charge_e": -0.48, "F–Si": {"length_Å": 1.594, "ICOHP_eV": -8.67, "ICOBI": 0.65}}], "lowest_and_highest_added_atom_over_the_starting_top_Å": [-2.5, -0.88], "mean_distance_to_the_nearest_like_added_atom_Å": {"F": 4.01}, "the_surface's_atoms": [{"atoms": "3 Si, bonded to 1 F of the added atoms", "rise_Å": -0.02, "Bader_charge_e": [3.21, 3.26], "change_of_Löwdin_charge_e": 0.15, "back_bonds_an_atom": {"before": 3.0, "kept": 3.0}, "kept_back_bonds": {"to": "N", "length_Å": [1.732, 1.716], "ICOHP_eV": [-7.99, -8.24], "ICOBI": [0.788, 0.81]}}], "broken_back_bonds_in_the_cell": 0}, "levels_eV": {"about": "The edges are the highest filled and lowest empty levels on the mesh, from the vacuum over the top face. The whole slab's are often states of its untreated back, so the upper half's take only levels with a third or more of their weight above about the starting slab's middle, and can jump by 1 eV or more as a level crosses that share. They are a thin slab's, which may be surface states, and aren't the bulk's ionisation energy or electron affinity.", "edges": {"r²SCAN+rVV10": {"before": {"whole_slab": [-4.54, -0.8], "upper_half": [-4.82, -0.8]}, "after": {"whole_slab": [-5.41, -1.34], "upper_half": [-5.43, -1.34]}}, "HSE06": {"before": {"whole_slab": [-5.15, -0.81], "upper_half": [-5.43, -0.81]}, "after": {"whole_slab": [-6.04, -1.19], "upper_half": [-6.06, -1.19]}}}, "rise_of_the_vacuum_level_over_the_held_atoms'_potential": {"r²SCAN+rVV10": 0.89, "RPBE": 0.87, "rev-vdW-DF2": 0.87, "HSE06": 0.92}}, "other_structures": {"others_that_r²SCAN+rVV10_relaxed_to_within_0.01_to_0.2_eV_a_cell": 0, "some_with_other_sites_or_bonds (which needn't be the next lowest)": [{"r²SCAN+rVV10_energy_above_this_one_eV_a_cell": 0.42, "added_atoms": "3 F bonded to 1 Si. Broken bonds of the surface's own: 1. New ones: 1."}]}, "structure": {"about": "Relaxed in r²SCAN+rVV10, in Cartesian Å, and without its 51 deepest atoms.", "cell": [[10.728, 0.0, 0.0], [0.593, 10.854, 0.0], [0.0, 0.0, 29.0]], "added": ["F 8.81 10.30 11.25", "F 1.24 1.91 11.03", "F 8.48 3.17 9.63"], "others": ["H 6.06 9.96 11.29", "H 4.63 2.44 11.09", "H 1.94 4.98 11.00", "N 3.88 1.85 10.76", "H 2.89 10.52 10.54", "N 6.29 10.39 10.41", "N 2.18 4.35 10.26", "Si 2.43 2.65 10.25", "H 5.69 8.24 9.99", "Si 7.97 10.22 9.90", "Si 4.34 0.47 9.78", "N 3.41 10.50 9.67", "H 8.73 5.64 9.48", "N 5.96 7.85 9.10", "H 10.16 4.22 9.03", "N 8.69 8.90 8.96", "N 7.47 0.70 8.91", "N 8.57 6.13 8.61", "Si 1.70 4.38 8.59", "Si 7.62 7.57 8.58", "N 2.21 2.65 8.53", "Si 8.36 2.06 8.49", "Si 2.53 9.82 8.35", "N 10.76 4.64 8.33", "N 0.81 10.08 8.28", "N 4.72 1.05 8.18", "N 3.07 8.13 8.16", "Si 10.22 9.01 7.91", "N 9.88 1.75 7.86", "H 5.51 3.69 7.81", "Si 4.78 7.80 7.80", "H 10.50 2.54 7.73", "N 11.00 7.45 7.70", "N 4.51 3.71 7.65", "Si 6.33 0.94 7.60", "Si 3.61 2.28 7.58", "Si 10.00 6.01 7.57", "N 2.36 5.50 7.42", "N 7.21 2.41 7.27", "Si 1.95 7.21 7.17", "N 5.07 6.24 7.13", "Si 10.37 0.36 6.98", "N 7.28 7.55 6.94", "N 2.98 10.47 6.85", "Si 3.94 5.08 6.84"]}, "run_times": ["r²SCAN+rVV10 relaxation of the starting surface in our DFT code, with other functionals' single points, 2 runs (105 atoms): 274 to 1,083 s each on 16 vCPUs (AMD EPYC).", "r²SCAN+rVV10 relaxations of a gas in our DFT code, with other functionals' single points, 5 runs (2 to 4 atoms): 29 to 1,851 s each on 8 vCPUs (AMD EPYC).", "relaxations with the treatment undone, on the learned potential PET-MAD-S (1.6): 593 s on 16 vCPUs (AMD EPYC 9755).", "HSE06 single points in our DFT code, from r²SCAN+rVV10's states, 2 runs (99 to 105 atoms): 25 to 34 s each on one H100.", "basin hopping on the learned potentials PET-MAD-XS and PET-MAD-S (1.6), 3 runs (99 atoms): 1,123 to 2,447 s each on 16 vCPUs (AMD EPYC, Intel Xeon).", "r²SCAN+rVV10 relaxations of a coverage's candidates in our DFT code, with other functionals' single points (99 atoms): 1,204 s on 16 vCPUs (AMD EPYC 9755).", "relaxations with a learned potential, and not DFT, 3 runs (99 atoms): 1 to 3 s each on one shared H100.", "a look for atoms to remove, on the learned potential PET-MAD-S (1.6): 1 s on 16 vCPUs (Intel Xeon 6975P-C)."]}